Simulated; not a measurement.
{"formula": "(NH4)2Cd3(SO4)3(OH)2·2H2O", "space_group": "Cmc2_1", "property": "orbital make-up of the electronic states", "method": {"name": "r²SCAN+rVV10, with Löwdin's projections of the states", "program": "our DFT code", "known_error": "In our tests on 61 crystals, our DFT code and VASP agreed within 0.05 eV on a centre and 1 point on a share nine times in ten, but another choice of orbitals often changes a share by 10 to 60% of itself, and typically moves a centre by 0.1 eV, or by 0.3 for an early metal's d and 0.7 for a metal's p."}, "notes": ["Our DFT code projects the states on free atoms' orbitals, made orthogonal by Löwdin's method, and our own script averages over energy, so counts and shares are approximate.", "A shell's centre is the mean energy of the middle 80% of its filled states, over all its element's atoms, and its marks are the means around their 10% and 90% points. Its count includes its share of the bonds, so a formally empty shell has one too.", "What a shell has below the lowest energy that is counted, as in the 2s bands of N, O and F, is left out, so its count can be short.", "In our tests against measurement (in arXiv:1505.05245 and arXiv:2007.11150), r²SCAN put the d states of Zn and Cd 1.6 to 3.2 eV too high.", "Energies are from the valence-band top, and states are counted down to −12 eV, or −17 for Cd 4d. A shell may have gaps between its marks, so its centre is a mean and needn't be a level. Weight in a distant band can pull a mark far out, and the centre too.", "The shares of the highest filled and the lowest empty state are means over any states that are degenerate with them. Those within 0.3 eV can differ, since a flatter band nearby can outweigh that state.", "The remaining notes are on the crystal's structure and ground state.", "The gap in r²SCAN+rVV10 is typically 20 to 30% too narrow, by our tests."], "caution": "Some of these results are doubtful; see the notes after them.", "structure": {"cell": {"a": 18.59, "b": 7.877, "c": 9.93}, "sites": [["N", "8b", 0.1881, 0.0467, -0.0126], ["H", "4a", 0, 0.1799, 0.5259], ["H", "4a", 0, 0.4757, 0.7751], ["H", "8b", 0.0963, 0.1706, 0.7219], ["H", "8b", 0.1737, 0.0308, 0.5666], ["H", "8b", 0.1759, 0.2453, 0.7215], ["H", "8b", 0.176, 0.1707, 0.0091], ["H", "8b", 0.1602, 0.0053, 0.9042], ["H", "8b", 0.242, -0.0355, 0.4662], ["Cd", "4a", 0, 0.1882, 0.2631], ["Cd", "8b", 0.0901, 0.4521, 0.5566], ["S", "4a", 0, 0.1971, 0.9287], ["S", "8b", 0.1796, 0.2903, 0.2727], ["O", "4a", 0, 0.0762, 0.0431], ["O", "4a", 0, 0.1011, 0.7985], ["O", "4a", 0, 0.2858, 0.4758], ["O", "4a", 0, 0.4576, 0.1934], ["O", "8b", 0.0653, 0.3042, 0.9307], ["O", "8b", 0.1234, 0.1545, 0.2737], ["O", "8b", 0.1342, 0.2133, 0.6635], ["O", "8b", 0.1648, 0.4161, 0.3799], ["O", "8b", 0.1796, 0.3759, 0.1391], ["O", "8b", 0.2496, 0.2096, 0.2968]], "relaxed_in": "r²SCAN+rVV10", "starting_structure": "a measured one from the Crystallography Open Database"}, "values": {"filled_shells": {"N 2p": {"electrons_per_atom": 4.2, "centre_eV": -7.11, "lower_mark_eV": -7.4, "upper_mark_eV": -5.2}, "H 1s": {"electrons_per_atom": 0.4, "centre_eV": -7.13, "lower_mark_eV": -8.0, "upper_mark_eV": -4.9}, "Cd 4d": {"electrons_per_atom": 10.0, "centre_eV": -5.79, "lower_mark_eV": -6.9, "upper_mark_eV": -3.9}, "S 3p": {"electrons_per_atom": 1.2, "centre_eV": -6.06, "lower_mark_eV": -7.3, "upper_mark_eV": -3.8}, "O 2p": {"electrons_per_atom": 5.0, "centre_eV": -2.99, "lower_mark_eV": -7.1, "upper_mark_eV": -0.4}}, "shares_within_0.3_eV_of_the_valence_band_top_percent": {"O 2p": 91, "Cd 4d": 8, "the rest": 1}, "shares_within_0.3_eV_of_the_conduction_band_bottom_percent": {"H 1s": 14, "O 2p": 6, "the rest": 79}, "shares_of_the_highest_filled_state_percent": {"O 2p": 89, "Cd 4d": 9, "the rest": 2}, "shares_of_the_lowest_empty_state_percent": {"H 1s": 15, "O 2p": 4, "the rest": 80}}, "ground_state": {"method": "r²SCAN+rVV10", "program": "our DFT code", "energy_above_hull_meV_per_atom": 0, "magnetic_order": "none"}, "notes_on_the_results": {"notes": ["The rest of the states lies in shells that aren't named, such as most elements' outer s, or in no orbital, as between the atoms. At the conduction-band bottom it is so large that the named shells are a poor description. Most metals' empty p shells aren't projected on, so their neighbours' counts and shares take in part of that weight."]}, "run_times": {"this_property": ["Our DFT code, r²SCAN+rVV10 single point with density of states (76 atoms, 48 k-points, 384-point k-mesh for the density of states): 7.2 min on 16 vCPUs (Intel Xeon)."]}}